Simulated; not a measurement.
{"formula": "Bi2CuS3", "space_group": "P-1", "property": "band gap", "method": {"name": "HSE06, without phonons or spin–orbit coupling, but for the values that name the coupling", "program": "dft", "known_error": "In our tests on 80 compounds of Cu or Ag, HSE06 missed the measured gap by 0.35 eV on average, and was usually too narrow."}, "notes": ["The change that spin–orbit coupling makes to the gap is from HSE06 made self-consistent with it.", "Coordinates of k are in the reciprocal axes of the conventional cell.", "The remaining notes are on the crystal's structure and ground state.", "The ground state's band edges weren't searched for again with spin–orbit coupling, so its gap with that may be too wide. The ground state's two gaps alone don't show whether spin–orbit coupling has inverted the bands."], "values": {"band_gap_eV": 0.67, "gap_type": "indirect", "valence_top_at": "Γ", "conduction_bottom_at": "zone-boundary point k = (0.5, 0, 0.5)", "least_direct_gap_eV": 1.04, "least_direct_gap_at": "zone-boundary point k = (0.5, 0, 0.5)", "band_gap_with_spin_orbit_eV": 0.54, "least_direct_gap_with_spin_orbit_eV": 0.87}, "structure": {"cell": {"a": 6.75, "b": 7.409, "c": 13.277, "alpha": 91.19, "beta": 85.68, "gamma": 63.19}, "sites": [["Bi", "2i", 0.0912, 0.215, 0.4233], ["Bi", "2i", 0.0567, 0.0388, 0.8323], ["Bi", "2i", 0.2996, 0.4082, 0.9242], ["Bi", "2i", 0.3502, 0.4212, 0.3163], ["Cu", "2i", 0.2426, 0.2022, 0.6138], ["Cu", "2i", 0.3379, 0.124, 0.1438], ["S", "2i", 0.0697, 0.2322, 0.0256], ["S", "2i", 0.0673, 0.371, 0.7692], ["S", "2i", 0.2623, 0.8968, 0.6411], ["S", "2i", 0.2791, 0.4448, 0.534], ["S", "2i", 0.3376, 0.8754, 0.2311], ["S", "2i", 0.4858, 0.6912, 0.8912]], "relaxed_in": "r²SCAN+rVV10", "starting_structure": "a calculated one from the Alexandria database"}, "ground_state": {"method": "r²SCAN+rVV10", "program": "dft", "energy_above_hull_meV_per_atom": 127, "band_gap_eV": 0.31, "band_gap_with_spin_orbit_eV": 0.23, "magnetic_order": "none"}, "run_times": {"this_property": ["HSE06 single point with band energies, 2 runs (24 atoms): 40 s (18 k-points, bands at 7 k-points) and 57 s (24 k-points, bands at 6 k-points) on 32 vCPUs (Intel Xeon).", "HSE06 single point with band energies (24 atoms, 12 k-points, bands at 7 k-points): 53 s on 16 vCPUs (Intel Xeon).", "HSE06 single point, 2 runs (24 atoms): 31 s (18 k-points) and 45 s (24 k-points) on 32 vCPUs (Intel Xeon).", "HSE06 single point (24 atoms, 12 k-points): 16 s on 16 vCPUs (AMD EPYC).", "HSE06+SOC single point with band energies, 2 runs (24 atoms, 18 k-points): 3.8 min (bands at 1 k-point) and 12 min (bands at 7 k-points) on 32 vCPUs (Intel Xeon).", "Together these used 10 vCPU-hours."]}}